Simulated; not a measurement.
{"material": "amorphous SiO₂/largely crystalline HfO₂ with an oxide layer of 75% Ta and 25% P", "family": "dipole layers between amorphous silica and largely crystalline hafnia", "design": {"dopant": "Ta", "codopant": "P", "share": 25}, "added_cations_1e14_per_cm2": {"P": 1.81, "Ta": 5.44}, "method": "Learned potentials made this structure. NEP89 quenched the two films, and PET-MAD relaxed them, and then, with every mass set to 25 u, melted the middle of the stack at 5000 K, held it at 3200 K for 4.5 ps, cooled it to 1400 K in 9 ps and then to 100 K, and relaxed it. r²SCAN at 500 eV (PAW, Γ point, dipole correction) then relaxed it for up to 12 steps, towards 0.12 eV/Å. Atoms tagged 0 stayed where the potentials put them, and those tagged 2 moved as one body. The undoped stacks' and crystalline oxides' values were calculated beforehand in the DFT code, with the same PAW files. A threshold shift is the vacuum step of a blank, which is the same stack with a layer of HfO₂, less this stack's. In trials with P alone, no chain of bonds joined the silica to the hafnia in 3 of 16 cells. The shift of such a cell is that of two separate faces with the oxide between them, and not of a bonded gate stack.", "check_against_measurements": "This method missed its check: for six elements, differences between mean shifts were 0.32 V off, where 0.25 was allowed and predicting no change gives 0.44. That supports a large change's direction, and not its size. The other quantities are unchecked.", "limits": "There is no silicon channel, gate metal or fixed charge, and the layer was put at the interface by hand. The potentials have no explicit long-range electrostatics. PET-MAD's energies favour large dipoles more than r²SCAN's do, so it probably exaggerates differences between layers. The slab's free faces can set its gap. The melt's height is fixed by an assumed volume for each oxide, which the added thickness mostly repeats.", "note": "This is one small glass. Its step scatters from glass to glass by 0.6 to 1.2 V, depending on the layer, so only the mean of many is a prediction. A state's shares are as the DFT code divides it among the atoms, and another division would give other shares.", "zero_of_the_shifts": "The blank only adds HfO₂ to HfO₂, which should shift nothing, yet its vacuum step lies 0.26 ± 0.05 V from that of the stack with no layer, for an unknown cause. So the zero of these shifts is unsure by about that much, and those from the blank were mostly more negative than the measured ones. This layer's mean shift is negative from the blank and positive from the stack with no layer, so the calculation doesn't show which way it moves a threshold.", "threshold_shift_of_all_cells_V": {"mean": -0.209, "standard_error": 0.077, "cells": 125, "mean_from_the_stack_with_no_layer": 0.042}, "r2SCAN": {"vacuum_step_hafnia_less_silica_eV": -0.564, "slab_gap_eV": 1.951, "highest_filled_state_shares": {"Si": 0.07, "O": 0.93, "Hf": 0.0, "Ta": 0.0, "P": 0.0}, "lowest_empty_state_shares": {"Si": 0.01, "O": 0.36, "Hf": 0.07, "Ta": 0.56, "P": 0.01}, "threshold_shift_V": -0.703, "largest_force_left_eV_per_angstrom": 0.103, "dopants": {"P": {"effective_coordination_number": 3.91, "oxygen_bond_angstrom": 1.531, "share_of_its_oxygens_on_Si": 0.12, "share_of_its_oxygens_on_Hf": 0.62}, "Ta": {"effective_coordination_number": 4.59, "oxygen_bond_angstrom": 1.918, "share_of_its_oxygens_on_Si": 0.35, "share_of_its_oxygens_on_Hf": 0.5}}, "Si_O_Si_bridges": 42, "oxygens_on_one_Si": 12, "O_O_bonds": 0}, "structure_from_the_learned_potentials": {"cell_angstrom": [10.5, 10.5, 30.0], "elements": "Si O Si O O O O O O Si O O Si O O O Si O O O Si O O O Si O O O O O Si O Si Si Si Si Si Si O O O O O Si Si O O O Si O O Si O Si Si O O Si O Si O O O O Si O O O O O Si O O O O Hf O O O O Hf O O Hf O Hf Hf O O O O O Hf O Hf O Hf O Hf Hf Hf O Hf O Hf O Hf O Hf O O Hf O O Hf O Hf O O O O O O Hf Hf Hf Hf O O O O Hf O O O O O O O O O Hf O O O O O Ta O O P O O Ta O Ta Ta O O O O O O Ta O Ta O O O P O O", "tags": "1101011001111011100000001111101011110001110010010010100110011011100100011222211212221212111121121112121222112221121122111211122112222222111122121111111111111111111111111111", "positions_angstrom": [[10.058, 5.304, 11.105], [7.416, 3.957, 10.77], [9.562, 9.841, 6.586], [0.306, 10.331, 10.918], [8.583, 8.67, 5.978], [7.703, 9.306, 15.652], [1.446, 2.024, 12.64], [3.155, 3.699, 8.141], [9.185, 4.072, 5.881], [1.451, 6.675, 12.527], [3.945, 1.478, 13.548], [2.423, 10.192, 12.669], [6.751, 8.634, 9.625], [2.905, 9.26, 7.873], [3.114, 6.623, 12.36], [3.578, 5.678, 9.949], [3.661, 9.588, 9.234], [1.441, 1.63, 7.576], [7.373, 2.01, 6.06], [2.531, 6.176, 7.591], [7.741, 3.559, 6.512], [5.068, 5.57, 7.87], [2.299, 7.861, 5.65], [6.284, 1.317, 8.332], [2.354, 1.035, 13.525], [1.388, 2.871, 9.931], [7.718, 9.915, 9.973], [5.175, 4.966, 11.878], [8.924, 1.93, 9.974], [8.574, 0.166, 7.602], [2.146, 1.336, 16.523], [7.752, 3.458, 8.168], [3.628, 5.355, 11.521], [8.458, 3.469, 9.616], [5.97, 3.667, 11.38], [5.304, 1.402, 9.632], [7.122, 0.737, 7.075], [2.515, 6.272, 5.973], [0.587, 4.054, 7.596], [3.891, 0.708, 9.294], [5.133, 2.914, 10.19], [5.162, 8.941, 9.384], [2.121, 0.061, 5.672], [1.067, 1.28, 6.008], [8.064, 7.628, 12.055], [4.037, 5.784, 5.496], [10.129, 0.573, 5.673], [2.652, 9.099, 10.385], [3.575, 5.255, 8.425], [0.416, 9.106, 7.097], [6.268, 2.708, 12.685], [7.108, 8.424, 6.676], [10.427, 3.908, 11.9], [5.492, 5.781, 6.31], [1.964, 9.177, 6.547], [7.318, 7.139, 13.598], [1.86, 0.71, 15.038], [1.657, 3.068, 8.313], [7.347, 8.009, 8.236], [1.374, 3.227, 11.544], [8.631, 9.128, 12.232], [6.373, 9.893, 6.517], [0.938, 8.207, 12.29], [2.735, 4.043, 11.847], [1.571, 9.441, 11.528], [0.985, 2.749, 5.298], [1.237, 5.369, 5.425], [6.916, 7.636, 10.902], [6.233, 7.219, 6.044], [6.572, 4.59, 5.984], [0.334, 4.105, 5.996], [9.005, 6.36, 11.78], [6.539, 5.634, 15.445], [2.362, 8.217, 22.881], [0.599, 3.284, 24.696], [4.111, 7.103, 23.168], [5.857, 5.697, 22.682], [9.496, 5.786, 19.48], [4.983, 8.449, 19.006], [7.615, 0.477, 24.633], [4.562, 9.589, 17.443], [4.107, 3.288, 24.694], [0.606, 0.474, 24.639], [4.105, 1.852, 23.17], [8.818, 7.886, 18.271], [0.611, 7.1, 23.174], [5.905, 3.467, 20.684], [7.603, 3.286, 24.692], [4.09, 2.502, 21.089], [8.487, 4.409, 17.182], [0.741, 4.506, 21.107], [7.251, 1.818, 21.014], [9.353, 4.436, 24.269], [7.448, 7.465, 20.884], [2.709, 3.999, 20.941], [2.349, 0.44, 22.684], [9.143, 8.159, 20.13], [0.924, 1.94, 21.044], [7.715, 1.257, 19.212], [2.353, 4.435, 24.27], [2.301, 8.32, 20.573], [5.855, 2.968, 22.874], [9.911, 2.999, 16.99], [4.104, 5.727, 24.636], [0.601, 1.85, 23.167], [4.117, 8.535, 24.696], [5.642, 6.885, 20.025], [2.117, 2.936, 16.116], [5.856, 4.437, 24.264], [7.611, 8.536, 24.694], [5.862, 8.22, 22.873], [7.12, 0.714, 16.187], [6.286, 5.813, 18.486], [9.354, 5.696, 22.689], [0.483, 0.86, 19.574], [5.193, 7.925, 16.238], [9.364, 9.688, 24.265], [9.364, 8.218, 22.881], [1.868, 9.993, 19.706], [2.799, 6.239, 16.723], [3.983, 7.402, 21.124], [0.616, 8.533, 24.702], [2.454, 3.77, 18.962], [6.393, 4.36, 17.205], [9.551, 6.241, 17.389], [7.606, 1.852, 23.163], [5.864, 9.685, 24.264], [8.626, 1.385, 17.352], [2.731, 8.748, 17.028], [5.858, 0.443, 22.682], [7.602, 5.729, 24.641], [7.611, 7.103, 23.169], [4.108, 0.477, 24.638], [2.352, 2.964, 22.884], [9.36, 0.443, 22.678], [2.347, 5.692, 22.686], [0.473, 7.688, 20.998], [4.506, 4.973, 20.424], [7.616, 4.456, 21.046], [2.209, 7.16, 18.914], [0.605, 5.725, 24.646], [2.362, 9.686, 24.27], [6.349, 0.243, 18.033], [9.353, 2.97, 22.876], [8.071, 4.649, 13.727], [9.465, 2.781, 19.341], [0.627, 7.449, 16.982], [2.625, 4.367, 17.24], [9.504, 4.714, 9.691], [9.561, 2.608, 15.035], [7.762, 5.886, 14.591], [8.858, 1.539, 12.534], [5.748, 0.664, 11.08], [5.544, 0.715, 12.95], [0.538, 4.697, 17.267], [8.07, 2.667, 13.922], [6.171, 8.628, 14.904], [0.965, 6.063, 11.005], [9.224, 10.287, 19.794], [5.328, 10.309, 15.591], [6.95, 2.715, 15.581], [3.411, 0.787, 17.31], [7.119, 0.838, 14.043], [9.002, 0.317, 11.088], [6.48, 2.939, 18.766], [9.461, 4.324, 20.602], [8.909, 6.426, 15.41], [0.828, 1.403, 17.565], [4.43, 4.083, 16.94], [2.081, 7.437, 17.393], [0.88, 5.933, 13.76], [5.494, 9.335, 13.2]]}, "structure_after_r2SCAN": {"cell_angstrom": [10.5, 10.5, 30.0], "elements": "Si O Si O O O O O O Si O O Si O O O Si O O O Si O O O Si O O O O O Si O Si Si Si Si Si Si O O O O O Si Si O O O Si O O Si O Si Si O O Si O Si O O O O Si O O O O O Si O O O O Hf O O O O Hf O O Hf O Hf Hf O O O O O Hf O Hf O Hf O Hf Hf Hf O Hf O Hf O Hf O Hf O O Hf O O Hf O Hf O O O O O O Hf Hf Hf Hf O O O O Hf O O O O O O O O O Hf O O O O O Ta O O P O O Ta O Ta Ta O O O O O O Ta O Ta O O O P O O", "tags": "1101011001111011100000001111101011110001110010010010100110011011100100011222211212221212111121121112121222112221121122111211122112222222111122121111111111111111111111111111", "positions_angstrom": [[10.09, 5.372, 11.066], [7.455, 3.916, 10.757], [9.562, 9.841, 6.586], [0.359, 10.312, 10.86], [8.583, 8.67, 5.978], [7.597, 9.237, 15.439], [1.39, 2.062, 12.595], [3.155, 3.699, 8.141], [9.185, 4.072, 5.881], [1.483, 6.707, 12.571], [3.903, 1.609, 13.557], [2.556, 10.318, 12.5], [6.743, 8.684, 9.59], [2.905, 9.26, 7.873], [3.147, 6.625, 12.377], [3.548, 5.705, 9.937], [3.663, 9.608, 9.219], [1.441, 1.63, 7.576], [7.373, 2.01, 6.06], [2.531, 6.176, 7.591], [7.741, 3.559, 6.512], [5.068, 5.57, 7.87], [2.299, 7.861, 5.65], [6.284, 1.317, 8.332], [2.346, 1.095, 13.445], [1.385, 2.895, 9.92], [7.682, 9.979, 9.932], [5.205, 5.008, 11.795], [9.026, 1.956, 9.882], [8.574, 0.166, 7.602], [2.043, 1.388, 16.352], [7.752, 3.458, 8.168], [3.64, 5.376, 11.507], [8.512, 3.486, 9.59], [5.969, 3.685, 11.303], [5.27, 1.425, 9.603], [7.122, 0.737, 7.075], [2.515, 6.272, 5.973], [0.587, 4.054, 7.596], [3.853, 0.735, 9.257], [5.133, 2.962, 10.1], [5.168, 8.989, 9.328], [2.121, 0.061, 5.672], [1.067, 1.28, 6.008], [8.072, 7.676, 11.955], [4.037, 5.784, 5.496], [10.129, 0.573, 5.673], [2.684, 9.04, 10.354], [3.575, 5.255, 8.425], [0.416, 9.106, 7.097], [6.186, 2.715, 12.602], [7.108, 8.424, 6.676], [10.436, 3.98, 11.863], [5.492, 5.781, 6.31], [1.964, 9.177, 6.547], [7.255, 7.167, 13.409], [1.784, 0.674, 14.905], [1.657, 3.068, 8.313], [7.347, 8.009, 8.236], [1.371, 3.275, 11.524], [8.673, 9.153, 12.134], [6.373, 9.893, 6.517], [1.05, 8.278, 12.383], [2.753, 4.057, 11.826], [1.63, 9.455, 11.497], [0.985, 2.749, 5.298], [1.237, 5.369, 5.425], [6.907, 7.664, 10.832], [6.233, 7.219, 6.044], [6.572, 4.59, 5.984], [0.334, 4.105, 5.996], [9.014, 6.412, 11.707], [6.437, 5.748, 15.233], [2.212, 8.285, 22.59], [0.449, 3.352, 24.406], [3.961, 7.172, 22.877], [5.707, 5.765, 22.391], [9.347, 5.882, 19.24], [4.863, 8.534, 18.784], [7.465, 0.545, 24.342], [4.459, 9.668, 17.222], [3.957, 3.356, 24.404], [0.456, 0.543, 24.348], [3.955, 1.921, 22.879], [8.676, 7.949, 17.999], [0.461, 7.169, 22.884], [5.737, 3.515, 20.416], [7.453, 3.355, 24.401], [3.94, 2.542, 20.799], [8.36, 4.476, 16.928], [0.593, 4.555, 20.826], [7.114, 1.887, 20.751], [9.203, 4.504, 23.979], [7.302, 7.532, 20.607], [2.545, 4.025, 20.632], [2.199, 0.508, 22.394], [8.997, 8.212, 19.86], [0.825, 2.017, 20.743], [7.594, 1.308, 18.974], [2.203, 4.504, 23.979], [2.161, 8.381, 20.308], [5.705, 3.036, 22.584], [9.811, 3.084, 16.817], [3.954, 5.796, 24.345], [0.451, 1.918, 22.877], [3.967, 8.604, 24.405], [5.492, 6.936, 19.779], [1.957, 2.968, 15.876], [5.706, 4.506, 23.973], [7.461, 8.604, 24.403], [5.712, 8.288, 22.582], [7.114, 0.657, 15.972], [6.104, 5.844, 18.232], [9.204, 5.764, 22.398], [0.336, 0.89, 19.332], [5.039, 7.99, 16.077], [9.214, 9.757, 23.974], [9.214, 8.286, 22.59], [1.724, 10.047, 19.441], [2.676, 6.34, 16.442], [3.832, 7.444, 20.842], [0.466, 8.601, 24.411], [2.389, 3.853, 18.631], [6.255, 4.384, 16.98], [9.45, 6.315, 17.142], [7.456, 1.92, 22.873], [5.714, 9.754, 23.974], [8.56, 1.412, 17.142], [2.614, 8.845, 16.794], [5.708, 0.512, 22.391], [7.452, 5.797, 24.351], [7.461, 7.171, 22.878], [3.958, 0.545, 24.347], [2.202, 3.032, 22.594], [9.21, 0.511, 22.387], [2.197, 5.76, 22.395], [0.335, 7.755, 20.712], [4.349, 5.016, 20.164], [7.436, 4.53, 20.769], [2.108, 7.223, 18.652], [0.455, 5.793, 24.356], [2.212, 9.754, 23.979], [6.267, 0.267, 17.787], [9.203, 3.039, 22.585], [7.963, 4.679, 13.549], [9.312, 2.874, 19.106], [0.507, 7.548, 16.759], [2.522, 4.454, 16.912], [9.523, 4.766, 9.658], [9.494, 2.66, 14.868], [7.68, 5.927, 14.39], [8.847, 1.553, 12.401], [5.661, 0.696, 11.053], [5.449, 0.727, 12.927], [0.425, 4.778, 17.047], [8.007, 2.697, 13.763], [6.055, 8.563, 14.709], [0.982, 6.16, 11.018], [9.071, 10.323, 19.548], [5.275, 10.35, 15.336], [6.878, 2.696, 15.381], [3.34, 0.892, 17.122], [7.124, 0.822, 13.854], [9.05, 0.328, 11.0], [6.331, 2.979, 18.498], [9.295, 4.429, 20.372], [8.849, 6.46, 15.166], [0.724, 1.442, 17.369], [4.315, 4.14, 16.547], [1.971, 7.524, 17.138], [0.908, 5.946, 13.776], [5.429, 9.326, 13.03]]}, "run_times": ["melt and quench of 2 cells with the learned potential PET-MAD, 64 runs (172 atoms): 3,131 to 8,071 s each on 4 vCPUs (AMD EPYC).", "r²SCAN relaxation, 128 runs (172 atoms): 114 to 1,486 s each on 16 vCPUs (AMD EPYC, Intel Xeon).", "HSE06 single point, 4 runs (172 atoms): 612 to 1,026 s each on 16 vCPUs (AMD EPYC, Intel Xeon)."]}